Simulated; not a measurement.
{"formula": "NbS2", "space_group": "R-3m", "property": "phonon-limited electrical resistivity", "method": {"name": "An attempt at harmonic phonons and their coupling to the electrons by linear response in r²SCAN, without spin–orbit coupling", "program": "dft", "known_error": "In our tests, several metals that have been made had an imaginary phonon in PBEsol, and of the 48 that didn't, three had one in r²SCAN."}, "notes": ["The second relaxation and the linear response have no dispersion forces."], "caution": "The crystal's structure or ground state is in some doubt; see the notes after the results.", "structure": {"cell": {"a": 3.373, "c": 18.238}, "sites": [["Nb", "3a", 0, 0, 0], ["S", "6c", 0, 0, 0.2495]], "relaxed_in": "r²SCAN+rVV10", "starting_structure": "a calculated one from the Materials Project"}, "values": {"resistivity_300K_microohm_cm": null}, "ground_state": {"method": "r²SCAN+rVV10", "program": "dft", "energy_above_hull_meV_per_atom": 50, "magnetic_order": "none"}, "notes_on_the_results": {"notes": ["No value is given. In r²SCAN it has an imaginary harmonic phonon, of 10.9i meV at q = (0.2, 0.2, 0) in the reciprocal axes of the cell that is given. The crystal may distort, or be held by its atoms' own motion, or the functional may be wrong. In that phonon, Nb has 89% of the atoms' mean square displacement and S 11%. That displacement is 93% in the plane of a and b. Of the mean square motion between Nb and its nearest neighbours (S), 22% is along the bonds and the rest across them. The run stops at the first phonon past about 2.5i meV, so any that it hadn't reached may be more strongly imaginary. For the linear response, the crystal was first relaxed again in r²SCAN, where its volume is 4.6% larger and its cell's proportions change by 3%.", "The remaining notes are on the crystal's structure and ground state.", "The crystal lies 50 meV per atom above another structure of this formula, one from the Materials Project in space group P6_3/mmc."]}, "run_times": {"this_property": ["r²SCAN single point (3 atoms, 196 k-points): 4 s on 4 vCPUs (AMD EPYC).", "r²SCAN relaxation (3 atoms, 722 k-points, 6 steps): 8 s on 4 vCPUs (AMD EPYC).", "r²SCAN relaxation (3 atoms, 4,000 k-points, 2 steps): 10 s on 16 vCPUs (AMD EPYC).", "r²SCAN DFPT electron–phonon coupling with its ground state, Boltzmann resistivity and Eliashberg equations, stopped early after an imaginary phonon (3 atoms, 675 k-points, 25-point q-mesh): 5.5 min on 16 vCPUs (AMD EPYC).", "Together these used 92 vCPU-minutes."]}}